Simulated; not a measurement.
{"formula": "MgPd2PtO6", "space_group": "Cmmm", "property": "point defect", "of": {"defect": "interstitial Mg"}, "method": {"name": "HSE06 supercell at one k-point, with the atoms held where r²SCAN left them after a search in PBEsol, and corrected for its size", "program": "VASP 6.6.1, with our DFT code for the band gap and the permittivities, and pydefect 0.10.1 for the correction", "known_error": "This sort of defect wasn't checked systematically, but donors' levels deeper than 0.1 eV were 0.3 eV from measured ones on average, and anion vacancies' 0.5 eV; those tests had no host whose gap r²SCAN closes."}, "notes": ["Charges from +2 to 0 were calculated, in a supercell of 80 atoms whose images lie 9.5 Å apart. There, at one mean-value k-point, away from Γ, VASP relaxed eight defect structures with PBEsol, and then, with r²SCAN, the best at each charge that the defect held. A relaxation stops, often at its first step in the second functional, once it is predicted to gain under 4 meV more in the first or 8 meV in the second, and that gain is counted. One that runs out of steps may have up to 50 meV left. The size correction (after Kumagai and Oba) uses a static permittivity of 18 to 28 by axis, from our DFT code's perturbation theory with r²SCAN. That functional gives this crystal a direct gap of only 0.07 eV, so the permittivity is a rough one, from a coarse k-mesh that avoids the points of high symmetry.", "Only its likeliest places were calculated, so a lower one may have been missed. Only the nearest neighbours are listed, so longer bonds may be left out.", "A shallow level's depth isn't the hybrid's own, since the model takes its mass and permittivity from the study in r²SCAN."], "caution": "Some of these results are doubtful; see the notes after them.", "values": {"host_band_gap_eV": 0.49, "stable_charges": [2, 1, 0], "further_charges_may_be_stable": true, "transition_levels": [{"charges": "+2/+1", "above_valence_band_eV": 0.4, "below_conduction_band_eV": 0.09, "kind": "shallow donor"}, {"charges": "+1/0", "above_valence_band_eV": 0.47, "below_conduction_band_eV": 0.02, "kind": "shallow donor"}]}, "structure": {"cell": {"a": 7.094, "b": 9.887, "c": 3.153}, "sites": [["Mg", "2a", 0, 0, 0], ["Pd", "4f", 0.25, 0.25, 0.5], ["Pt", "2b", 0.5, 0, 0], ["O", "4j", 0, 0.149, 0.5], ["O", "8p", 0.2101, 0.3737, 0]], "relaxed_in": "r²SCAN", "starting_structure": "a calculated one from the Open Quantum Materials Database"}, "ground_state": {"method": "r²SCAN", "program": "our DFT code", "energy_above_hull_meV_per_atom": 39, "magnetic_order": "none"}, "notes_on_the_results": {"notes": ["VASP then ran HSE06 on two of the defect's structures and on the perfect cell, with the atoms held. Those are the states that were stable in r²SCAN or might become so, and the hybrid hasn't tested any other charge. The valence-band top is the perfect cell's highest level, moved by r²SCAN's step from its k-point to the true top, and the gap of 0.5 eV is HSE06's by our DFT code. Spin–orbit coupling is left out, and may narrow that gap by up to a few tenths of an eV.", "As the Fermi level rises through the gap, the defect's charge goes from +2 to +1, then 0. (+2/+1) is shallow: no deeper state of its electron was found, and a hydrogen-like model with a calculated band mass of 0.76 free-electron masses binds it by roughly 0.093 eV. (+1/0) is shallow: no deeper state of its electron was found, and a hydrogen-like model with a calculated band mass of 0.76 free-electron masses binds it by roughly 0.023 eV. No negative state was found to be stable in the gap.", "Counting from the valence-band top, the study from r²SCAN's energies, in the same gap, has (+2/+1) shallow, about 0.093 eV from the conduction-band bottom by a hydrogen-like model; (+1/0) shallow, about 0.023 eV from the conduction-band bottom by a hydrogen-like model.", "At a charge of +2, it has 6 O at 2.05 to 2.11 Å.", "This method can miss carriers that trap themselves on low-spin Co in its oxides, so it may miss one on Pd and Pt here, and a shallow level may in truth be deep. No run was made at a negative charge, since the search stops where PBEsol shows no level of the defect's own for more electrons, so such a state isn't ruled out.", "In r²SCAN the crystal's bands meet or nearly do, so its step to the valence-band top is rough.", "The remaining notes are on the crystal's structure and ground state.", "In r²SCAN, a gap as narrow as this crystal's is often half the real one, or less.", "Spin–orbit coupling takes the ground state's density of states at the Fermi level from 0.00 to 0.06 per eV per atom."]}, "run_times": {"this_property": ["Our DFT code, r²SCAN single point, 2 runs (10 atoms): 8 s (105 k-points) and 12 s (360 k-points) on 4 vCPUs (AMD EPYC).", "Our DFT code, HSE06 single point with band energies, 2 runs (10 atoms, 150 k-points, bands at 4 k-points): 76 to 77 s each on 16 vCPUs (AMD EPYC).", "Our DFT code, HSE06 single point (10 atoms, 150 k-points): 38 s on 16 vCPUs (AMD EPYC).", "Our DFT code, r²SCAN single point with band energies (10 atoms, 189 k-points, bands at 4 k-points): 9 s on 4 vCPUs (AMD EPYC).", "Our DFT code, r²SCAN DFPT permittivity and Born charges with their ground state (10 atoms, 105 k-points): 1.7 min on 16 vCPUs (AMD EPYC).", "Our DFT code, r²SCAN DFPT Γ-point phonons with their ground state (10 atoms, 105 k-points): 9.4 min on 16 vCPUs (AMD EPYC).", "pydefect, finite-size charge corrections, 9 runs: 2 to 3 s each on 4 vCPUs, summing to 20 s.", "Its runs, timed or not, include those on the perfect crystal, and the semilocal search for the defect's structures."]}}